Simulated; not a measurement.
{"formula": "AuAlS2", "space_group": "Cc", "property": "electric field gradients and quadrupole couplings", "method": {"name": "r²SCAN", "program": "dft", "known_error": "These runs use's own PAW data, which differ from the ground state's."}, "notes": ["The gradients are for atoms at rest. Vzz is the tensor's principal value of largest size. A coupling is the size of eQVzz/h, for the isotope's tabulated quadrupole moment Q (Stone, IAEA, INDC(NDS)-0833, 2021). A site's number counts its element's sites in the structure's order.", "Spin–orbit coupling is left out, which can move the gradients at and beside Au. In our tests it moved some heavy elements' by next to nothing, and Bi's in Bi₂Se₃ by over half.", "The remaining notes are on the crystal's structure and ground state.", "The gap in r²SCAN is typically 20 to 30% too narrow, by our tests.", "With spin–orbit coupling a gap in r²SCAN is usually too narrow, so it needn't be nearer the real one than the gap without."], "caution": "Some of these results are doubtful; see the notes after them.", "structure": {"cell": {"a": 8.573, "b": 8.723, "c": 6.221, "beta": 131.4}, "sites": [["Au", "4a", 0, 0.0078, 0], ["Al", "4a", 0.0993, 0.3806, 0.4809], ["S", "4a", 0.1665, 0.3824, 0.1833], ["S", "4a", 0.265, 0.171, 0.7728]], "relaxed_in": "r²SCAN", "starting_structure": "a calculated one from the Alexandria database"}, "values": {"sites": {"Au": {"Vzz_1e21_V_per_m2": -45.7, "asymmetry": 0.37, "Vzz_axis": "towards a neighbouring S", "isotope": "197Au", "quadrupole_coupling_size_MHz": 605, "highest_NQR_line_MHz": 309}, "Al": {"Vzz_1e21_V_per_m2": 0.96, "asymmetry": 0.34, "isotope": "27Al", "quadrupole_coupling_size_MHz": 3.4, "highest_NQR_line_MHz": 0.997}, "S1": {"Vzz_1e21_V_per_m2": -5.9, "asymmetry": 0.98, "isotope": "33S", "quadrupole_coupling_size_MHz": 9.91, "highest_NQR_line_MHz": 5.69}, "S2": {"Vzz_1e21_V_per_m2": -10.2, "asymmetry": 0.35, "isotope": "33S", "quadrupole_coupling_size_MHz": 17.2, "highest_NQR_line_MHz": 8.75}}}, "ground_state": {"method": "r²SCAN", "program": "dft", "energy_above_hull_meV_per_atom": 70, "magnetic_order": "none"}, "notes_on_the_results": {"notes": ["By Löwdin's projections in the DFT code, Au's d orbitals hold 9.69 electrons, and dxy + dx²−y² − (dxz + dyz)/2 − dz² is +0.20, with z along the axis of Vzz. These counts move charge from anions to cations, so they compare only between sites with like neighbours, and to about 0.03 electron. A positive imbalance makes Vzz more positive, but uneven p orbitals, which aren't counted, often outweigh it.", "The gradient at Au is less sure than the known error says. Those of linear gold(I) were 11 to 38% too small, and those of square-planar gold(III) up to 1.9 mm/s off, most of all where the measured one is near zero.", "Where the asymmetry is near 1, Vzz's sign and axis say little.", "The remaining notes are on the crystal's structure and ground state.", "The crystal lies 70 meV per atom above another structure of this formula, one from OQMD in space group R-3m."]}, "run_times": {"this_property": ["r²SCAN single point with electric field gradients (8 atoms, 6×6×6 k-mesh): 17 s on 4 vCPUs (Intel Xeon).", "r²SCAN single point (8 atoms, 6×6×6 k-mesh): 34 s on 4 vCPUs (Intel Xeon).", "Together these used 3.4 vCPU-minutes."]}}